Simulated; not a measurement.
{"formula": "NH6AsO4", "space_group": "I-42d", "property": "the elastic constants, and the bulk, shear and Young's moduli", "method": {"name": "small strains, starting from the crystal as relaxed in r²SCAN+rVV10", "program": "our DFT code", "run_in": "r²SCAN+rVV10", "as_run": ["Our DFT code strained the relaxed crystal, in r²SCAN+rVV10."], "in_general": "The cell is strained slightly along each independent direction, its atoms are relaxed, and the elastic constants are read from the stresses, in the ground state's own method and magnetic order. The moduli are Hill's means for a dense polycrystal at 0 K. They say how a perfect crystal gives at first, and nothing of when it yields or breaks. Our DFT code, VASP or ABINIT gives the forces and stresses, and our own scripts fit the constants to them. Outside our DFT code they also relax the atoms, and they correct VASP's stress for its cutoff.", "caveats": ["In the real crystal, the H of each of the shortest hydrogen bonds lies in one of two places at random. Here it lies midway between them."]}, "notes": ["Our DFT code strained the relaxed crystal, in r²SCAN+rVV10."], "caution": "Some of these results are doubtful; see the notes after them.", "values": {"bulk_modulus_in_GPa": null, "shear_modulus_in_GPa": null, "Young's_modulus_in_GPa": null}, "structure": {"cell": {"a": 7.577, "c": 7.606}, "sites": [["N", "4a", 0, 0, 0], ["H", "8d", 0.344, 0.25, 0.125], ["H", "16e", 0.019, 0.6106, 0.3262], ["As", "4b", 0, 0, 0.5], ["O", "16e", 0.0914, 0.6607, 0.8747]], "relaxed_in": "r²SCAN+rVV10", "starting_structure": "a calculated one from the Materials Project"}, "notes_on_the_results": {"notes": ["Stiffness: a strain of about 1% moves atoms by up to 0.20 Å, and that cell ends about 3 meV per atom below the relaxed crystal. So the crystal is unstable, or only a small barrier keeps it from a lower structure, and there are no reliable elastic constants. Atoms of the site H1 move furthest, one of them roughly along b, under the strain ε₂ = +1%, ε₅ = −1.5% (x along a and y in the plane of a and b).", "A linear fit to the stresses all the same gives, in GPa, C₁₁ = 90.0, C₁₂ = 24.6, C₁₃ = 24.1, C₃₃ = 34.4, C₄₄ = 9.9, C₆₆ = 10.5 (atoms relaxed under strains of about 1%, x along a and y in the plane of a and b). Hill's mean of those gives a bulk modulus of 36.0 GPa and a shear modulus of 13.8 GPa. These numbers may be far off, and don't count as results.", "That fit includes the lower structure's stress, so its numbers aren't this crystal's."]}, "run_times": {"this_calculation": ["Our DFT code, r²SCAN+rVV10 relaxation in a fixed cell for the elastic constants, 4 runs (24 atoms, 5×5×5 k-mesh): from 44 s (7 steps) to 4.9 min (23 steps) on 16 vCPUs (AMD EPYC), summing to 11 min."]}}